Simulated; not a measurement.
{"formula": "La2PdGa4Al3", "space_group": "P-4m2", "property": "Bader charges", "method": {"name": "r²SCAN, with Bader's analysis of the density", "program": "our DFT code", "known_error": "In our tests on over 100 crystals, our DFT code's and VASP's mean charges of an element differed by 0.01 e in the median, and by about 0.3 e at most, in perchlorates, where our DFT code's match a calculation with all the electrons."}, "notes": ["Sites are numbered by element in the order of the structure's list, and are given only where an element's atoms differ by 0.05 e or more.", "A Bader charge is not an oxidation state: in a salt it's usually smaller, and in an alloy it also counts how the atoms share the space.", "Our own script averages the atoms' charges, and gives any maximum of the density on a bond between two like atoms of a non-metal or metalloid to those atoms.", "Electrons between the atoms, as in an electride, count as an atom's unless the density has a maximum there."], "structure": {"cell": {"a": 4.344, "c": 10.669}, "sites": [["La", "2g", 0, 0.5, 0.2515], ["Pd", "1a", 0, 0, 0], ["Ga", "1c", 0.5, 0.5, 0.5], ["Ga", "1d", 0, 0, 0.5], ["Ga", "2g", 0, 0.5, 0.8702], ["Al", "1b", 0.5, 0.5, 0], ["Al", "2g", 0, 0.5, 0.6342]], "relaxed_in": "r²SCAN", "starting_structure": "a calculated one from the Alexandria database"}, "values": {"mean_charges_e": {"La": 1.43, "Pd": -0.95, "Ga": -1.25, "Al": 1.03}, "charges_of_unlike_sites_e": {"Al1": 1.21, "Al2": 0.94}, "mean_basin_volumes_Å3": {"La": 23.0, "Pd": 22.4, "Ga": 24.0, "Al": 12.4}}, "ground_state": {"method": "r²SCAN", "program": "our DFT code", "energy_above_hull_meV_per_atom": 106, "magnetic_order": "none"}, "run_times": {"this_property": ["Our DFT code, r²SCAN single point with Bader charges (10 atoms, 432 k-points): 28 s on 4 vCPUs (AMD EPYC)."]}}